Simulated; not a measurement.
{"material": "ZrO2 with Ga on 6.25% of the cation sites and compensating vacancies on 1.56% of the O sites, as a (001) film at -1% biaxial strain", "series": ["Fluorite oxides with 2 Ga on cation sites and 1 anion vacancy, in a cell of 32 formula units, as a (001) film at -1% strain: the host changes", "ZrO2 with 2 X on cation sites and 1 anion vacancy, in a cell of 32 formula units, as a (001) film at -1% strain: the element X changes", "ZrO2 with 2 Ga on cation sites and 1 anion vacancy, in a cell of 32 formula units, as a (001) film: the strain changes"], "method": "Plane-wave PAW DFT in our DFT code, with static nuclei, in a neutral periodic cell of 32 formula units, Zr30Ga2O63. Structures were searched with the learned potential PET-MAD, which also proposed the steps, and relaxed on r²SCAN+rVV10's forces at the k-point (¼, ¼, ¼). Values in r²SCAN, PBEsol and LDA are each relaxed again in that functional, on its own lattice, and HSE06's are single points on the r²SCAN+rVV10 structures. Energies, gaps and charges are taken on four k-points that include Γ, after a search for lower electronic states, which also tries spin in the main method, and in the others if the gap is narrow. A gap is between the last filled and the first empty level there, a defect's included. The smooth cutoff is centred at 570 eV, or 510 eV in HSE06. The film is a bulk cell with no surfaces, whose plane is held at this strain from the same composition's stress-free polar phase (positive is tensile). It can stretch and shear out of that plane. The polar phase's long axis is a, its polar and spacer layers alternate along b, and its polar axis is c. Space groups are those of the pure oxides. The starting state was tested for a plateau by relaxing its atoms further, towards 0.001 eV/Å, and then its cell if they moved, and any fall of over 0.5 meV per formula unit was kept. The reversed states and any minimum on a route weren't tested so. The cations are in one fixed quasi-random arrangement. Coordinations are Hoppe's effective ones, with their weighted bond lengths. The dopants' and vacancies' sites aren't searched again in the reversed state, so it can differ in energy. Uniform reversal is a climbing elastic band on which the rows of anions along c are held in step, as is the ions' net shift along a and b. The atoms are otherwise free. A barrier is its top over the starting state. That top wasn't tested for a second unstable direction, so a lower way may lie beside it. The polarisation is half the charge that a reversal moves along c, by Berry phases. Those phases, and the images' and the reversed state's energies, are at (¼, ¼, ¼). The steepest slope is the field along c at which the band's own path would run downhill throughout. Nothing is relaxed in a field, so it only estimates the intrinsic coercive field. Real films switch by nuclei and moving walls, at lower fields. The free path holds no atoms, and its barrier depends on the cell's size. It was searched with PET-MAD, on which its way between the saddles rests. The other methods have only the saddle that is highest in the main one.", "known_errors": ["The checks against measurements give mean differences, for r²SCAN+rVV10 unless another method is named. Our marks were set beforehand. A value's is in brackets, and changes between compositions or stresses have to be within 50% of their size, with 80% going the right way.", "The polarisation by the tetragonal route, against spontaneous ones inferred from Y-doped HfO2 films: 12% off on 3 values (mark 20%). This met our marks.", "That polarisation, against √3 times the remanent one of (111) HfO2 films with Ce, Y or Zr: 2.1 times as large on 5 values (mark 20%); the changes are 46% off; 2 of 2 go the right way. This missed our marks. A remanent value counts only the part of a film that is polar and switches.", "The steepest slope of a uniform reversal's energy against its polarisation, on the route where it's least, against the coercive fields along c of (111) HfO2 films with Ce, Y or Zr: 7.7 times as large on 5 values (mark 50%). This missed our marks. Films switch by nuclei and moving walls.", "Barriers have no measured values. Other dopants weren't checked, nor the effects of vacancies or strain.", "VASP's r²SCAN+rVV10 differs by 4% on 22 barriers (of 74 meV per formula unit on average).", "In undoped crystals, on 24 barriers (of 106 meV per formula unit on average), the differences from the RPA are 5% for r²SCAN+rVV10, 7% for r²SCAN, 5% for PBEsol, 9% for LDA and 12% for HSE06.", "The free path is searched twice, the second time harder, and the lower sound one is kept. ", "Our DFT code warns that the Berry phases' mesh is coarse, but 2×2×4 k-points changed 15 polarisations by 0.3% at most.", "Another quasi-random arrangement of the dopants changed 48 uniform barriers by 11% on average, and 37 meV per formula unit at most."], "doubts": ["Some of these results are doubtful; see the notes after them."], "starting_state": {"r²SCAN+rVV10": {"a_b_c_A": [5.208, 5.0, 5.109], "angles_deg": [90.4, 90.3, 90.0], "volume_per_cation_site_A3": 33.27, "by_element": {"Ga": {"coordination": 5.1, "bond_A": 1.963, "bader_charge_e": 2.01}, "Zr": {"coordination": 6.6, "bond_A": 2.133, "bader_charge_e": 2.69}, "O": {"coordination": 3.3, "bond_A": 2.122, "bader_charge_e": -1.34}}, "mean_anion_shifts_from_fluorite_A": {"tetragonal_along_a": 0.339, "polar_along_c": 0.247, "antipolar_along_c": 0.244}, "mean_stress_in_the_plane_GPa": -4.3}, "gap_eV": {"r²SCAN+rVV10": 4.08, "HSE06": 5.2}}, "uniform_reversal": {"by the tetragonal structure": {"motion": "The threefold oxygens go back through their fluorite sites, and the same layers end polar.", "no_band_to_a_reversed_state": "In r²SCAN+rVV10 the reversed state relaxed to a structure nearer to the tetragonal phase. It ended 0.14 Å rms from the pure tetragonal phase, with 0 atoms over 0.7 Å from its sites, and 7% of the way to the polar phase.", "barrier_to_the_tetragonal_phase_meV_per_formula_unit": {"r²SCAN+rVV10": 11.2, "HSE06": 9.9}, "r²SCAN+rVV10": {"tetragonal_minimum": "yes", "anions'_mean_travel_against_the_cations_A": 0.228, "effective_charge_of_an_anion_over_that_travel_e": -2.01, "images": {"charge_switched_uC_per_cm2": [0.0, 6.2, 13.1, 20.3, 27.0, 34.5, 43.5], "energy_meV_per_formula_unit": [0.0, 3.0, 8.4, 11.3, 8.2, -0.2], "largest_force_left_eV_per_A": 0.03}}, "top": {"r²SCAN+rVV10": {"a_b_c_A": [5.208, 5.0, 5.113], "angles_deg": [90.0, 89.7, 90.0], "volume_per_cation_site_A3": 33.29, "by_element": {"Ga": {"coordination": 4.2, "bond_A": 1.901, "bader_charge_e": 2.0}, "Zr": {"coordination": 6.4, "bond_A": 2.129, "bader_charge_e": 2.69}, "O": {"coordination": 3.2, "bond_A": 2.114, "bader_charge_e": -1.34}}, "mean_anion_shifts_from_fluorite_A": {"tetragonal_along_a": 0.307, "polar_along_c": 0.136, "antipolar_along_c": 0.119}, "mean_stress_in_the_plane_GPa": -4.4}, "gap_eV": {"r²SCAN+rVV10": 4.22, "HSE06": 5.35}}}, "with the layers changing roles": {"motion": "The spacer layers turn polar as the polar ones turn into spacers. Halfway is the Pbcn structure, or the tetragonal one where the antipolar shift vanishes.", "barrier_meV_per_formula_unit": {"r²SCAN": 27.4, "PBEsol": 32.3, "HSE06": 29.2}, "polarisation_uC_per_cm2": {"r²SCAN+rVV10": 46.6, "r²SCAN": 42.8, "PBEsol": 47.7, "LDA": 48.3}, "steepest_slope_as_a_field_there_and_back_MV_per_cm": {"r²SCAN+rVV10": [6.8, 3.7], "r²SCAN": [4.9, 2.9], "PBEsol": [6.5, 3.5], "LDA": [9.2, 5.6]}, "reversed_state's_energy_meV_per_formula_unit": {"r²SCAN+rVV10": 25.9, "r²SCAN": 23.5, "PBEsol": 25.1, "LDA": 28.8}, "antipolar_shift_near_halfway_A": {"r²SCAN+rVV10": 0.02, "r²SCAN": 0.02, "PBEsol": 0.02, "LDA": 0.02}, "r²SCAN+rVV10": {"anions'_mean_travel_against_the_cations_A": 0.488, "effective_charge_of_an_anion_over_that_travel_e": -2.01, "images": {"charge_switched_uC_per_cm2": [0.0, 11.5, 22.2, 31.0, 37.7, 41.4, 43.8, 47.5, 53.6, 61.4, 69.2, 76.2, 93.2], "energy_meV_per_formula_unit": [0.0, 8.0, 14.3, 11.5, 6.4, 4.3, 3.8, 4.6, 9.6, 19.9, 29.4, 32.7, 25.9], "largest_force_left_eV_per_A": 0.03}}, "top": {"r²SCAN+rVV10": {"a_b_c_A": [5.208, 5.0, 5.118], "angles_deg": [90.0, 88.9, 90.0], "volume_per_cation_site_A3": 33.31, "by_element": {"Ga": {"coordination": 4.8, "bond_A": 1.944, "bader_charge_e": 2.01}, "Zr": {"coordination": 6.4, "bond_A": 2.124, "bader_charge_e": 2.69}, "O": {"coordination": 3.2, "bond_A": 2.113, "bader_charge_e": -1.34}}, "mean_anion_shifts_from_fluorite_A": {"tetragonal_along_a": 0.317, "polar_along_c": -0.146, "antipolar_along_c": 0.144}, "mean_stress_in_the_plane_GPa": -5.3}, "gap_eV": {"r²SCAN+rVV10": 4.01, "HSE06": 5.11}}}, "across the cation planes": {"motion": "The threefold oxygens go on through a plane of cations, by the Pbcm structure. That moves charge the opposite way to the other two routes.", "barrier_meV_per_formula_unit": {"r²SCAN+rVV10": 119.6, "r²SCAN": 131.8, "PBEsol": 121.9, "LDA": 119.8, "HSE06": 150.8}, "polarisation_uC_per_cm2": {"r²SCAN+rVV10": 70.7, "r²SCAN": 71.7, "PBEsol": 70.1, "LDA": 71.5}, "steepest_slope_as_a_field_there_and_back_MV_per_cm": {"r²SCAN+rVV10": [14.3, 11.6], "r²SCAN": [15.2, 12.3], "PBEsol": [14.6, 12.1], "LDA": [15.3, 12.9]}, "reversed_state's_energy_meV_per_formula_unit": {"r²SCAN+rVV10": 11.2, "r²SCAN": 10.5, "PBEsol": 9.6, "LDA": 11.1}, "r²SCAN+rVV10": {"anions'_mean_travel_against_the_cations_A": 0.752, "effective_charge_of_an_anion_over_that_travel_e": -1.98, "images": {"charge_switched_uC_per_cm2": [0.0, 7.9, 18.1, 32.3, 50.8, 74.1, 91.2, 108.2, 122.5, 133.6, 141.4], "energy_meV_per_formula_unit": [0.0, 6.6, 32.2, 68.9, 101.4, 119.6, 107.2, 75.9, 43.5, 18.7, 11.2], "largest_force_left_eV_per_A": 0.04}}, "top": {"r²SCAN+rVV10": {"a_b_c_A": [5.208, 5.0, 5.025], "angles_deg": [89.7, 90.0, 90.0], "volume_per_cation_site_A3": 32.72, "by_element": {"Ga": {"coordination": 5.2, "bond_A": 1.975, "bader_charge_e": 1.99}, "Zr": {"coordination": 6.2, "bond_A": 2.125, "bader_charge_e": 2.67}, "O": {"coordination": 3.1, "bond_A": 2.102, "bader_charge_e": -1.34}}, "mean_anion_shifts_from_fluorite_A": {"tetragonal_along_a": 0.368, "polar_along_c": 0.631, "antipolar_along_c": 0.63}, "mean_stress_in_the_plane_GPa": -2.0}, "gap_eV": {"r²SCAN+rVV10": 3.81, "HSE06": 4.96}}}}, "easiest_uniform_route": {"r²SCAN+rVV10": "with the layers changing roles", "r²SCAN": "with the layers changing roles", "PBEsol": "with the layers changing roles", "HSE06": "with the layers changing roles"}, "lowest_free_path_found": {"search": "PET-MAD relaxed 8 paths, towards 2 reversed states. The one that was kept, by its r²SCAN+rVV10 top, began as the route with the layers changing roles, taken as a moving front. It has 2 high summits in PET-MAD, of which r²SCAN+rVV10 refined 1.", "barrier_meV_per_formula_unit": {"r²SCAN+rVV10": 26.1, "r²SCAN": 24.1, "PBEsol": 25.5, "HSE06": 23.1}, "r²SCAN+rVV10": {"barrier_eV_per_cell": 0.84, "barrier_over_the_lowest_uniform_one": 0.8, "rows_of_oxygen_at_the_top": {"under a fifth of the way": 0, "on their way": 4, "over four fifths of the way": 12}}, "top": {"r²SCAN+rVV10": {"a_b_c_A": [5.208, 5.0, 5.12], "angles_deg": [90.3, 89.0, 90.0], "volume_per_cation_site_A3": 33.33, "by_element": {"Ga": {"coordination": 4.9, "bond_A": 1.942, "bader_charge_e": 2.01}, "Zr": {"coordination": 6.5, "bond_A": 2.128, "bader_charge_e": 2.69}, "O": {"coordination": 3.2, "bond_A": 2.116, "bader_charge_e": -1.34}}, "mean_anion_shifts_from_fluorite_A": {"tetragonal_along_a": 0.328, "polar_along_c": -0.181, "antipolar_along_c": 0.183}, "mean_stress_in_the_plane_GPa": -5.1}, "gap_eV": {"r²SCAN+rVV10": 3.97, "HSE06": 5.07}}}, "changes": {"from": "ZrO2 with Ga on 6.25% of the cation sites and compensating vacancies on 1.56% of the O sites, as a (001) film at 0% biaxial strain", "the barrier to uniform reversal with the layers changing roles, in meV per formula unit": {"r²SCAN+rVV10": 6.6, "r²SCAN": 4.0, "HSE06": 5.8, "methods_agree_on_the_sign": "yes"}, "the barrier to uniform reversal across the cation planes, in meV per formula unit": {"r²SCAN+rVV10": -9.2, "r²SCAN": -11.5, "PBEsol": -8.4, "LDA": -5.5, "HSE06": -12.2, "methods_agree_on_the_sign": "yes"}, "the barrier on the lowest free path found, in meV per formula unit": {"r²SCAN+rVV10": 3.4, "r²SCAN": 3.7, "PBEsol": 2.8, "HSE06": 3.5, "methods_agree_on_the_sign": "yes among these, but there is no value in LDA"}, "the polarisation that reverses across the cation planes, in μC/cm²": {"r²SCAN+rVV10": -0.9, "r²SCAN": -1.4, "PBEsol": -0.6, "LDA": 0.3, "methods_agree_on_the_sign": "too close to tell"}}, "r²SCAN+rVV10_structure_at_the_top_with_the_layers_changing_roles": {"cell_A": [[10.417, 0.0, 0.0], [0.0, 10.0, 0.0], [0.198, -0.003, 10.233]], "fractional_positions": {"Ga": "0.0001 0.9999 0.0157; 0.2265 0.5064 0.2743", "Zr": "0.0126 0.9895 0.5307; 0.9967 0.2431 0.2631; 0.9913 0.2473 0.7794; 0.0069 0.4976 0.0250; 0.0142 0.4893 0.5216; 0.9945 0.7558 0.2663; 0.9784 0.7503 0.7693; 0.2393 0.0067 0.2730; 0.2586 0.0189 0.7556; 0.2590 0.2724 0.0407; 0.2633 0.2653 0.5225; 0.2402 0.4978 0.7755; 0.2598 0.7519 0.0310; 0.2615 0.7455 0.5153; 0.5030 0.9945 0.0307; 0.5096 0.9890 0.5270; 0.4954 0.2530 0.2800; 0.4865 0.2597 0.7863; 0.5107 0.4957 0.0334; 0.5159 0.4917 0.5294; 0.4916 0.7469 0.2764; 0.4837 0.7552 0.7782; 0.7414 0.9946 0.2770; 0.7359 0.9949 0.7765; 0.7582 0.2512 0.0288; 0.7649 0.2527 0.5269; 0.7480 0.4952 0.2758; 0.7384 0.4905 0.7772; 0.7574 0.7585 0.0299; 0.7606 0.7530 0.5234", "O": "0.1588 0.1310 0.1398; 0.0800 0.1046 0.3751; 0.1663 0.1081 0.6099; 0.0834 0.0794 0.8667; 0.1042 0.3769 0.1489; 0.1579 0.3733 0.3953; 0.1100 0.3596 0.6506; 0.1389 0.3674 0.9001; 0.1616 0.6170 0.1359; 0.0825 0.6121 0.3743; 0.1676 0.6021 0.6203; 0.0888 0.6319 0.8837; 0.1007 0.8737 0.1077; 0.1467 0.8628 0.3899; 0.1128 0.8655 0.6668; 0.4111 0.1508 0.1234; 0.3370 0.1349 0.3798; 0.4099 0.1306 0.6407; 0.3251 0.1596 0.8777; 0.3544 0.4028 0.1662; 0.4111 0.3671 0.4168; 0.3605 0.3840 0.6574; 0.3891 0.3962 0.9073; 0.4174 0.6570 0.1100; 0.3347 0.6269 0.3672; 0.4179 0.6400 0.6232; 0.3272 0.6504 0.8692; 0.3529 0.8912 0.1485; 0.3968 0.8757 0.3979; 0.3589 0.8797 0.6417; 0.3728 0.8944 0.8960; 0.6593 0.1053 0.1247; 0.5831 0.1038 0.3756; 0.6684 0.0987 0.6186; 0.5755 0.1019 0.8720; 0.6092 0.3632 0.1515; 0.6545 0.3631 0.3999; 0.6100 0.3562 0.6523; 0.6388 0.3601 0.9034; 0.6631 0.6066 0.1240; 0.5871 0.6030 0.3725; 0.6740 0.5976 0.6178; 0.5763 0.6004 0.8660; 0.6030 0.8644 0.1493; 0.6446 0.8611 0.3993; 0.6074 0.8577 0.6498; 0.6351 0.8611 0.9008; 0.9133 0.1297 0.1130; 0.8334 0.1438 0.3675; 0.9186 0.1385 0.6240; 0.8265 0.1473 0.8662; 0.8584 0.3768 0.1486; 0.9033 0.3811 0.3964; 0.8617 0.3815 0.6514; 0.8925 0.3860 0.8995; 0.9092 0.6366 0.1245; 0.8368 0.6447 0.3689; 0.9176 0.6405 0.6192; 0.8285 0.6424 0.8720; 0.8508 0.8745 0.1583; 0.8980 0.8846 0.4010; 0.8566 0.8823 0.6506; 0.8968 0.8873 0.9056"}}, "notes_on_the_results": {"doubts": ["The structure found as the free path's top lies no higher than an end of its path in LDA (27.1 meV per formula unit), so it's no top there, and isn't given as a barrier."]}, "run_times": ["tighter r²SCAN+rVV10 relaxations of the phases in our DFT code, 6 runs (95 atoms): 46 to 78 s each on 8 vCPUs (AMD EPYC, AMD EPYC 9755).", "one route's r²SCAN+rVV10 relaxations and elastic bands in our DFT code, with starts and steps from PET-MAD, 3 runs (95 atoms): 671 to 918 s each on 8 vCPUs (AMD EPYC 9755).", "a search for paths with PET-MAD, and its r²SCAN+rVV10 saddles in our DFT code, 2 runs (95 atoms): 769 to 1,265 s each on 16 vCPUs (AMD EPYC 9755, Intel Xeon Platinum 8488C).", "r²SCAN+rVV10 single points in our DFT code, with a search for lower electronic states and Bader charges (95 atoms): 1,371 s on 8 vCPUs (AMD EPYC 9755).", "the phases, bands and saddle relaxed again in r²SCAN, in our DFT code, with steps from PET-MAD (95 atoms): 1,435 s on 8 vCPUs (AMD EPYC 9755).", "tighter r²SCAN relaxations of the phases in our DFT code (95 atoms): 219 s on 8 vCPUs (AMD EPYC 9755).", "r²SCAN single points in our DFT code, with a search for lower electronic states (95 atoms): 531 s on 8 vCPUs (AMD EPYC 9755).", "the phases, bands and saddle relaxed again in PBEsol, in our DFT code, with steps from PET-MAD (95 atoms): 1,095 s on 8 vCPUs (AMD EPYC 9755).", "tighter PBEsol relaxations of the phases in our DFT code (95 atoms): 192 s on 8 vCPUs (Intel Xeon 6975P-C).", "PBEsol single points in our DFT code, with a search for lower electronic states (95 atoms): 148 s on 8 vCPUs (AMD EPYC 9755).", "the phases, bands and saddle relaxed again in LDA, in our DFT code, with steps from PET-MAD (95 atoms): 1,204 s on 8 vCPUs (AMD EPYC 9755).", "tighter LDA relaxations of the phases in our DFT code (95 atoms): 137 s on 8 vCPUs (AMD EPYC 9755).", "LDA single points in our DFT code, with a search for lower electronic states (95 atoms): 169 s on 8 vCPUs (AMD EPYC 9755).", "HSE06 single points in our DFT code, with a search for lower electronic states, 2 runs (95 atoms): 12 to 57 s each on one H100.", "r²SCAN+rVV10 single points in our DFT code, with a search for lower electronic states and Berry phases (95 atoms): 1,488 s on 8 vCPUs (AMD EPYC 9755).", "r²SCAN single points in our DFT code, with a search for lower electronic states and Berry phases (95 atoms): 1,254 s on 8 vCPUs (AMD EPYC 9755).", "PBEsol single points in our DFT code, with a search for lower electronic states and Berry phases (95 atoms): 305 s on 8 vCPUs (AMD EPYC 9755).", "LDA single points in our DFT code, with a search for lower electronic states and Berry phases (95 atoms): 300 s on 8 vCPUs (AMD EPYC 9755)."]}